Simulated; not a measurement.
{"formula": "Sc4CSb2N", "space_group": "P-3m1", "property": "orbital make-up of the electronic states", "method": {"name": "r²SCAN, with Löwdin's projections of the states", "program": "our DFT code", "known_error": "In our tests on 61 crystals, our DFT code and VASP agreed within 0.05 eV on a centre and 1 point on a share nine times in ten, but another choice of orbitals often changes a share by 10 to 60% of itself, and typically moves a centre by 0.1 eV, or by 0.3 for an early metal's d and 0.7 for a metal's p."}, "notes": ["Our DFT code projects the states on free atoms' orbitals, made orthogonal by Löwdin's method, and our own script averages over energy, so counts and shares are approximate.", "A shell's centre is the mean energy of the middle 80% of its filled states, over all its element's atoms, and its marks are the means around their 10% and 90% points. Its count includes its share of the bonds, so a formally empty shell has one too.", "What a shell has below the lowest energy that is counted, as in the 2s bands of N, O and F, is left out, so its count can be short.", "Energies are from the Fermi level, and states are counted down to −12 eV, or −17 for Sb 5s. A shell may have gaps between its marks, so its centre is a mean and needn't be a level. Weight in a distant band can pull a mark far out, and the centre too.", "Densities of states are of both spins, and are converged to about 5%, except beside narrow peaks and in dips. Those at the Fermi level are averaged over about 0.1 eV, so beside a steep edge they take in its tail.", "The rest of the states lies in shells that aren't named, such as most elements' outer s, or in no orbital, as between the atoms. Most metals' empty p shells aren't projected on, so their neighbours' counts and shares take in part of that weight.", "The d shell of Sc is wide enough to take in part of the neighbours' states, so its weight in the filled states and at the Fermi level can be too high.", "These states are calculated without spin–orbit coupling, which would split Sb 5p."], "values": {"filled_shells": {"Sc 3d": {"electrons_per_atom": 1.8, "centre_eV": -2.71, "lower_mark_eV": -6.9, "upper_mark_eV": -0.4}, "C 2p": {"electrons_per_atom": 3.5, "centre_eV": -2.36, "lower_mark_eV": -3.7, "upper_mark_eV": -1.8}, "Sb 5s": {"electrons_per_atom": 1.7, "centre_eV": -9.92, "lower_mark_eV": -11.8, "upper_mark_eV": -6.0}, "Sb 5p": {"electrons_per_atom": 3.6, "centre_eV": -3.43, "lower_mark_eV": -6.2, "upper_mark_eV": -1.2}, "N 2p": {"electrons_per_atom": 4.2, "centre_eV": -4.35, "lower_mark_eV": -5.3, "upper_mark_eV": -3.6}}, "states_at_the_fermi_level_per_eV_per_atom": 0.51, "mean_states_per_eV_per_atom_in_ranges_from_the_fermi_level": {"−1.5 to 0 eV": 0.24, "−0.3 to 0 eV": 0.39, "0 to 0.3 eV": 0.49, "0 to 1.5 eV": 0.52}, "shares_at_the_fermi_level_percent": {"Sc 3d": 73, "Sb 5p": 19, "N 2p": 2, "Sb 5s": 1, "C 2p": 1, "the rest": 5}, "states_at_the_fermi_level_per_eV_per_atom_of_its_element": {"Sc 3d": 0.75, "C 2p": 0.029, "Sb 5s": 0.017, "Sb 5p": 0.4, "N 2p": 0.066}}, "structure": {"cell": {"a": 3.389, "c": 14.024}, "sites": [["Sc", "2d", "1/3", "2/3", 0.0854], ["Sc", "2d", "1/3", "2/3", 0.417], ["C", "1a", 0, 0, 0], ["Sb", "2d", "1/3", "2/3", 0.7463], ["N", "1b", 0, 0, 0.5]], "relaxed_in": "r²SCAN", "starting_structure": "a calculated one from the Open Quantum Materials Database"}, "ground_state": {"method": "r²SCAN", "program": "our DFT code", "energy_above_hull_meV_per_atom": 125, "magnetic_order": "none"}, "notes_on_the_results": {"notes": ["Within 1.5 eV of the Fermi level the density of states, per eV and atom and averaged over about 0.1 eV, is highest (0.70) at +0.50 eV. Within 1.5 eV of the Fermi level it is lowest (0.16) at −1.25 eV."]}, "run_times": {"this_property": ["Our DFT code, r²SCAN single point with density of states (8 atoms, 432 k-points, 2,420-point k-mesh for the density of states): 12 s on 16 vCPUs (AMD EPYC)."]}}